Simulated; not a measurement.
{"formula": "WSe2", "space_group": "P6_3/mmc", "property": "a dopant's or impurity's charge states, levels and formation energy", "of": {"defect": "Bi on Se's site"}, "series": ["Guests on Se's site in WSe2 (P6_3/mmc)", "Bi on Se's site in different crystals"], "results": {"r²SCAN+rVV10": {"method": {"name": "r²SCAN+rVV10 supercell at one k-point, searched from several starting structures in PBEsol, corrected for its size, and set against HSE06's band edges, with the energies of the states that are stable or nearly so from a larger supercell of 114 atoms at four k-points", "program": "VASP 6.6.1 for the supercells and the alignment of the band edges, and our DFT code for the host's permittivities, gap in HSE06 and competing phases, with our own scripts for the search, the relaxations and the size correction", "known_error": "As it's run here, 23 levels of single acceptors were 0.20 eV from measured ones on average, or 48% of their mean depth, and mostly too deep. It gave no value for 1 more, which may be the harder ones. The tests of the method as it's run here weren't blind: the calculation, and our rules for which values count, were refined after results on those cases had been seen, though nothing was fitted to them. With earlier builds and no larger supercell, a blind test missed our pass mark on 15 acceptors, whose depths were 0.20 eV from measured ones on average (75% of the mean depth), and mostly too large. Formation energies were checked only for 8 interstitial 3d metals in Si, and were 0.43 eV (16%) from measured ones on average, and mostly too low.", "formation_energies": "They are VASP's, all raised by 0.01 eV, which is our DFT code's difference from it on single points at a charge of −1, each with its own elements. That is because VASP's PAW files here are lighter."}, "values": {"host_band_gap_in_HSE06_eV": 1.5, "stable_charges": [0, -1], "transition_levels": [{"charges": "0/-1", "above_valence_band_eV": 0.28, "below_conduction_band_eV": 1.22}], "formation_energy_with_fermi_level_at_valence_band_top_eV": {"0": 1.79, "-1": 2.07}, "formation_energy_with_fermi_level_in_mid_gap_eV": 1.32, "growth_for_these_energies": {"favours_the_defect": "most", "chemical_potentials_from_elements_at_0_K_eV": {"Bi": 0.0, "Se": -0.92}, "in_equilibrium_with": ["elemental Bi", "elemental W"]}, "unpaired_electrons": {"0": 1, "-1": 0}, "capture_of_a_carrier": {"check_of_the_relaxation_energy": {"method": "r²SCAN+rVV10 in VASP, on its own structures, corrected for each cell's size", "in_the_first_supercell_at_one_k_point_eV": 0.09, "in_114_atoms_with_four_k_points_eV": 0.1}, "charge_before": 0, "captures": "electron", "zero_phonon_line_eV": 1.22, "relaxation_energy_eV": 0.09, "mean_phonon_energy_meV": 18, "huang_rhys_factor": 4.7, "classical_barrier_to_nonradiative_capture_eV": 3.72, "emission_peak_if_radiative_eV": 1.14, "emission_width_at_300_K_eV": 0.16}}, "bader_charges": {"method": "Bader's partition of r²SCAN+rVV10's density in our DFT code, on VASP's structures and spins, in units of e. They are usually much smaller than formal charges.", "by_the_cell's_charge": {"0": {"guest": 0.24, "atom_that_it_replaces": -0.59, "nearest_neighbours": [{"element": "W", "count": 3, "mean_charge": 0.99, "in_the_perfect_crystal": 1.18}, {"element": "Se", "count": 9, "mean_charge": -0.62, "in_the_perfect_crystal": -0.59}]}, "−1": {"guest": 0.08, "atom_that_it_replaces": -0.59, "nearest_neighbours": [{"element": "W", "count": 3, "mean_charge": 0.98, "in_the_perfect_crystal": 1.18}, {"element": "Se", "count": 6, "mean_charge": -0.64, "in_the_perfect_crystal": -0.59}]}}}, "second_code": {"method": "Our DFT code repeated the stable states in r²SCAN+rVV10 as single points on VASP's structures and spins, with its own PAW files and its own energies of the elements. It then searched each for a lower electronic state, with the spin free and the atoms held. The structures, the band edges, any change in a larger supercell and any hydrogen-like estimate are taken from the first calculation, so those aren't checked.", "levels_above_valence_band": {"(0/−1)": {"VASP_eV": 0.28, "dft_eV": 0.28, "difference_as_percent_of_the_gap": 0.3}}, "formation_energy_from_the_elements_in_mid_gap": {"VASP_eV": 2.22, "dft_eV": 2.23, "difference_as_percent": 0.5}, "search_by_charge": {"0": "It found no state more than 0.05 eV lower.", "−1": "It found no state more than 0.05 eV lower."}}, "g0w0": {"method": "Our DFT code ran G₀W₀ from r²SCAN, without spin–orbit coupling, on the host's own cell, with a k-mesh of 5×5×2, and on the defect's closed shells, with the supercell's 54 sites and one k-point. A closed shell's quasiparticle gives the level with the atoms held, and our own code corrects that for the cell's size, taking its charge as a point. It also adds the change that treating the layers as dielectric slabs makes to r²SCAN+rVV10's level in that cell. VASP's energy of the relaxation that follows is added where an electron leaves, and subtracted where one arrives. A level that takes several electrons at once is the mean of its steps. These levels weren't converged in the cell's size or checked against measurements, and a d or f level can depend strongly on the functional from which G₀W₀ starts.", "host's_gap_eV": 1.48, "levels": {"(0/−1)": {"r²SCAN+rVV10's_level_as_percent_of_HSE06's_gap": 18, "G₀W₀'s_level_above_its_valence_band_eV": 0.27, "as_percent_of_its_gap": 18, "steps": [{"from_charge": -1, "to_charge": 0, "G₀W₀'s_level_with_the_atoms_held_eV": 0.19, "r²SCAN+rVV10's_relaxation_energy_eV": 0.07}]}}}}, "HSE06": {"method": {"name": "HSE06 supercell at one k-point, with the atoms relaxed from where r²SCAN+rVV10 left them after a search in PBEsol, and corrected for its size, with r²SCAN+rVV10's changes of energy in a larger supercell of 114 atoms at four k-points", "program": "Our DFT code, after the semilocal runs in VASP 6.6.1, with our own scripts for the search, the relaxations and the size correction", "known_error": "As it's run here, 22 levels of single acceptors were 0.12 eV from measured ones on average, or 29% of their mean depth. It gave no value for 2 more, which may be the harder ones. The tests of the method as it's run here weren't blind: the calculation, and our rules for which values count, were refined after results on those cases had been seen, though nothing was fitted to them."}, "values": {"host_band_gap_eV": 1.51, "stable_charges": [0, -1], "transition_levels": [{"charges": "0/-1", "above_valence_band_eV": 0.18, "below_conduction_band_eV": 1.33}], "capture_of_a_carrier": {"check_of_the_relaxation_energy": {"method": "r²SCAN+rVV10 in VASP, on its own structures, corrected for each cell's size", "in_the_first_supercell_at_one_k_point_eV": 0.09, "in_114_atoms_with_four_k_points_eV": 0.1}, "charge_before": 0, "captures": "electron", "zero_phonon_line_eV": 1.33, "relaxation_energy_eV": 0.09, "mean_phonon_energy_meV": 19, "huang_rhys_factor": 5.0, "classical_barrier_to_nonradiative_capture_eV": 4.08, "emission_peak_if_radiative_eV": 1.24, "emission_width_at_300_K_eV": 0.17}}}, "DD-RSH-CAM": {"method": {"name": "DD-RSH-CAM supercell at one k-point, with the atoms relaxed from where r²SCAN+rVV10 left them after a search in PBEsol, and corrected for its size, with r²SCAN+rVV10's changes of energy in a larger supercell of 114 atoms at four k-points", "program": "Our DFT code, after the semilocal runs in VASP 6.6.1, with our own scripts for the search, the relaxations and the size correction", "known_error": "As it's run here, 20 levels of single acceptors were 0.53 eV from measured ones on average, or 122% of their mean depth, and mostly too deep. We count that as a miss. It gave no value for 4 more, which may be the harder ones. The tests of the method as it's run here weren't blind: the calculation, and our rules for which values count, were refined after results on those cases had been seen, though nothing was fitted to them."}, "values": {"host_band_gap_eV": 1.51, "stable_charges": [0, -1], "transition_levels": [{"charges": "0/-1", "above_valence_band_eV": 0.23, "below_conduction_band_eV": 1.28}], "capture_of_a_carrier": {"check_of_the_relaxation_energy": {"method": "r²SCAN+rVV10 in VASP, on its own structures, corrected for each cell's size", "in_the_first_supercell_at_one_k_point_eV": 0.09, "in_114_atoms_with_four_k_points_eV": 0.1}, "charge_before": 0, "captures": "electron", "zero_phonon_line_eV": 1.28, "relaxation_energy_eV": 0.1, "mean_phonon_energy_meV": 19, "huang_rhys_factor": 5.0, "classical_barrier_to_nonradiative_capture_eV": 3.62, "emission_peak_if_radiative_eV": 1.18, "emission_width_at_300_K_eV": 0.17}}}}, "agreement": "The functionals r²SCAN+rVV10, HSE06 and DD-RSH-CAM agree that this defect can turn negative (an acceptor level), and that it is stable at a charge of 0 and −1. A level counts here however deep it is, and needn't dope the crystal. The one level that can be compared is (0/−1): r²SCAN+rVV10, HSE06 and DD-RSH-CAM put it 19%, 12% and 15% of the way up their gaps, and differ by 7% of the gap. These results aren't independent: the hybrids start from r²SCAN+rVV10's structures and spins, or from each other's, and try no other charge, and r²SCAN+rVV10 takes HSE06's band edges.", "formation_energy_from_the_elements_in_mid_gap": {"about": "The guest comes from its element at 0 K, and any atom that it replaces returns to its own, so no compound limits their chemical potentials. The Fermi level is in the middle of HSE06's gap, and each method has its own lowest charge there. The elements have r²SCAN's structures and magnetic orders in each method, but for weak moments and moves worth under 0.05 eV, and any change that r²SCAN found in a larger supercell is added in each. Unless it's noted otherwise, the r²SCAN and rev-vdW-DF2 values are VASP's, shifted by our DFT code's difference from it on single points in r²SCAN. The HSE06 value comes from the same code and supercells as its levels, with no dispersion forces. The rev-vdW-DF2 value comes from single points in VASP on r²SCAN's structures and spins, at each charge within 0.5 eV of the lowest in r²SCAN. HSE06's and rev-vdW-DF2's formation energies haven't been checked against measurements.", "r²SCAN+rVV10": {"program": "VASP, shifted towards our DFT code", "charge": -1, "energy_eV": 2.23}, "HSE06": {"program": "our DFT code", "charge": -1, "energy_eV": 2.21, "by_charge_with_fermi_level_at_valence_band_top_eV": {"0": 2.79, "−1": 2.97}}, "rev-vdW-DF2": {"program": "VASP, shifted towards our DFT code", "charge": -1, "energy_eV": 2.16}, "agreement": {"on_the_sign": "they agree", "spread_eV": 0.07, "spread_as_percent_of_the_mean_size": 3}}, "explaining_quantities": {"about": "These are for the first supercell, and the charges that came out stable, except those whose energy is only an estimate. Each functional relaxes from the last one's structure, and stops once it's predicted to gain under 8 meV more (16 in r²SCAN, after its first step), so distances may be a few hundredths of an Å off its own minimum, or still the last one's. One k-point can split bonds that should be equal, by as much as 6% for a soft centre in a narrow gap, and so a splitting of that size doesn't show a real distortion. A guest's move off its site may be false too. Orbitals are Kohn–Sham ones at the supercell's one k-point, which misses the band edges, and count from that functional's own valence-band top with no correction for the cell's charge, so they aren't transition levels. The nearest atoms needn't all be bonded.", "host_band_edges_on_r²SCAN+rVV10's_structure_with_the_mean_potentials_aligned": {"r²SCAN+rVV10": {"valence_band_top_eV": 0.0, "conduction_band_bottom_eV": 1.12}, "HSE06": {"valence_band_top_eV": -0.2, "conduction_band_bottom_eV": 1.3}}, "host_static_permittivity_in_r²SCAN_principal_values": [6.3, 14.6, 14.6], "r²SCAN+rVV10": {"moments_and_shares": "within VASP's atomic spheres", "nearest_atoms_of_the_replaced_atom_Å": {"W": [2.52, 2.53, 2.53]}, "by_charge": {"0": {"no_atom_moved_in_this_functional": true, "nearest_atoms_Å": {"W": [2.83, 2.87, 2.87], "Se": [3.32, 3.32, 3.33, 3.33, 3.34, 3.34, 3.44, 3.45, 3.46]}, "guest_off_its_site_Å": 0.4, "largest_move_of_a_host_atom_Å": 0.08, "the_cell's_moment_μB": 1, "moment_on_the_guest_μB": 0.2, "highest_filled_orbital": {"eV": -0.19, "percent_on_the_guest": 6}, "lowest_empty_orbital": {"eV": 0.08, "percent_on_the_guest": 20}}, "-1": {"no_atom_moved_in_this_functional": true, "nearest_atoms_Å": {"W": [2.81, 2.82, 2.83], "Se": [3.33, 3.33, 3.33, 3.34, 3.34, 3.34, 3.48, 3.48, 3.48]}, "guest_off_its_site_Å": 0.35, "largest_move_of_a_host_atom_Å": 0.07, "the_cell's_moment_μB": 0, "highest_filled_orbital": {"eV": 0.13, "percent_on_the_guest": 19}, "lowest_empty_orbital": {"eV": 1.52, "percent_on_the_guest": 0}}}}, "HSE06": {"moments_and_shares": "Hirshfeld's and Voronoi's, in our DFT code", "nearest_atoms_of_the_replaced_atom_Å": {"W": [2.52, 2.52, 2.52]}, "by_charge": {"0": {"no_atom_moved_in_this_functional": true, "nearest_atoms_Å": {"W": [2.83, 2.86, 2.86], "Se": [3.31, 3.32, 3.33, 3.33, 3.34, 3.34, 3.46, 3.47, 3.47]}, "guest_off_its_site_Å": 0.4, "largest_move_of_a_host_atom_Å": 0.08, "the_cell's_moment_μB": 1, "moment_on_the_guest_μB": 0.2, "highest_filled_orbital": {"eV": -0.23, "percent_on_the_guest": 2}, "lowest_empty_orbital": {"eV": 0.38, "percent_on_the_guest": 20}}, "-1": {"no_atom_moved_in_this_functional": true, "nearest_atoms_Å": {"W": [2.81, 2.82, 2.82], "Se": [3.33, 3.33, 3.33, 3.34, 3.34, 3.34, 3.5, 3.5, 3.5]}, "guest_off_its_site_Å": 0.35, "largest_move_of_a_host_atom_Å": 0.07, "the_cell's_moment_μB": 0, "highest_filled_orbital": {"eV": 0.07, "percent_on_the_guest": 15}, "lowest_empty_orbital": {"eV": 1.93, "percent_on_the_guest": 1}}}}, "DD-RSH-CAM": {"moments_and_shares": "Hirshfeld's and Voronoi's, in our DFT code", "nearest_atoms_of_the_replaced_atom_Å": {"W": [2.52, 2.52, 2.52]}, "by_charge": {"0": {"nearest_atoms_Å": {"W": [2.83, 2.87, 2.87], "Se": [3.31, 3.31, 3.33, 3.33, 3.35, 3.35, 3.45, 3.47, 3.47]}, "guest_off_its_site_Å": 0.41, "largest_move_of_a_host_atom_Å": 0.09, "the_cell's_moment_μB": 1, "moment_on_the_guest_μB": 0.19, "highest_filled_orbital": {"eV": -0.21, "percent_on_the_guest": 3}, "lowest_empty_orbital": {"eV": 0.43, "percent_on_the_guest": 20}}, "-1": {"no_atom_moved_in_this_functional": true, "nearest_atoms_Å": {"W": [2.81, 2.82, 2.82], "Se": [3.33, 3.33, 3.33, 3.34, 3.34, 3.34, 3.5, 3.5, 3.5]}, "guest_off_its_site_Å": 0.35, "largest_move_of_a_host_atom_Å": 0.07, "the_cell's_moment_μB": 0, "highest_filled_orbital": {"eV": 0.1, "percent_on_the_guest": 16}, "lowest_empty_orbital": {"eV": 1.93, "percent_on_the_guest": 1}}}}}, "structure": {"host": {"relaxed_in": "r²SCAN+rVV10", "relaxed_by": "our DFT code", "cell": {"a": 3.3, "c": 13.151}, "sites": [["W", "2c", "1/3", "2/3", 0.25], ["Se", "4f", "1/3", "2/3", 0.6234]], "starting_structure": "a measured one from the Crystallography Open Database"}, "defect_in_r²SCAN+rVV10": {"supercell_vectors_Å": [[9.9, 0.0, 0.0], [4.95, 8.574, 0.0], [0.0, 0.0, 13.151]], "the_16_nearest_atoms_from_the_guest_by_charge_Å": {"0": [["W", -1.64, -0.95, 2.1], ["W", 1.69, -0.91, 2.13], ["W", 0.06, 1.92, 2.13], ["Se", -1.63, 2.85, 0.47], ["Se", 1.65, -2.84, 0.46], ["Se", -3.3, -0.01, 0.44], ["Se", -1.65, -2.86, 0.44], ["Se", 3.31, 0.02, 0.45], ["Se", 1.67, 2.86, 0.45], ["Se", -1.64, -0.95, -2.87], ["Se", 1.68, -0.95, -2.87], ["Se", 0.02, 1.92, -2.87], ["Se", 0.0, 0.0, 3.75], ["W", 0.0, -3.78, 2.11], ["W", -3.28, 1.89, 2.11], ["W", 3.31, 1.91, 2.12]], "-1": [["W", -1.66, -0.96, 2.06], ["W", 1.68, -0.97, 2.06], ["W", 0.0, 1.94, 2.06], ["Se", 3.3, -0.01, 0.4], ["Se", 1.65, 2.86, 0.4], ["Se", -3.31, -0.01, 0.39], ["Se", -1.66, 2.86, 0.41], ["Se", -1.66, -2.87, 0.4], ["Se", 1.65, -2.88, 0.4], ["Se", -1.66, -0.96, -2.91], ["Se", 1.66, -0.96, -2.91], ["Se", 0.0, 1.91, -2.91], ["Se", 0.0, 0.0, 3.67], ["W", 3.31, 1.91, 2.05], ["W", -3.31, 1.91, 2.06], ["W", 0.0, -3.82, 2.06]]}}}, "notes": {"on all the methods": ["Charges from +1 to −1 were calculated, in a supercell of 54 atoms whose images lie 9.9 Å apart. There, at one mean-value k-point, away from Γ, VASP relaxed 21 defect structures with PBEsol, and then, with r²SCAN+rVV10, the best at each charge that the defect held. A relaxation stops, often at its first step in the second functional, once it is predicted to gain under 4 meV more in the first or 8 meV in the second (16 after its first step), and that gain is counted. One that runs out of steps may have up to 50 meV left. The size correction (after Kumagai and Oba) uses a static permittivity of 6.4 to 14.6 by axis. That correction takes the crystal as uniform, and served for the search's comparisons of sites, structures and spins in PBEsol and r²SCAN+rVV10, and for relaxation energies. For the formation energies and levels it was then replaced, in each functional and supercell, by a like correction for a Gaussian charge in a stack of dielectric slabs, one for each layer, with 0.7 Å of vacuum between them and the same overall permittivities. That includes a dipole across the nearest gap between layers, whose size was matched to the far atoms' potentials. None of the tests against measurements used the slabs. Of the structures in PBEsol, 12 began from random distortions, at charges of +1, 0 and −1. Where PBEsol left other forms near the best there, the lowest few were relaxed in r²SCAN+rVV10 too. That stage found no clearly lower state that is counted.", "Each layer's mean position in its plane was held, since in a supercell one defect can make whole layers slide, as it couldn't in a large crystal. Spin–orbit coupling is left out, and could move a level in the 6p shell of Bi by half an eV or more, though hardly one in its 6s shell.", "Only the nearest neighbours are listed, so longer bonds may be left out.", "Every value leaves out spin–orbit coupling, which in r²SCAN+rVV10 narrows the host's gap by 0.08 eV (7%).", "The host was relaxed with its symmetry kept. On a coarser k-mesh that both codes took, VASP's gap with the supercell's PAW files differs from our DFT code's in HSE06 by +0.019 eV (+1.3%), and in DD-RSH-CAM by +0.040 eV (+2.7%).", "DD-RSH-CAM's share of exact exchange comes from the electronic permittivity in r²SCAN, and wasn't made self-consistent. Fitted to the screening in the random-phase approximation on r²SCAN's bands, its inverse range is 1.36 Å⁻¹.", "The search can still miss a lower structure. In 91 settled defects of a random sample, twelve further random starting structures at each charge that they held lowered the least energy at some Fermi level by over 0.1 eV in 11, in r²SCAN's first supercell. The median of those falls was 0.4 eV (17% of the gap), and the largest 1.9 eV. Counting unstable charges too, 27 of 424 states fell by over 0.1 eV. This record's values include no such further random structures.", "To scale any error here, 0.1 eV is 6.7% of this crystal's gap in HSE06. The tests and other runs of ours that the methods' notes cite mostly used earlier builds of the programs."], "on r²SCAN+rVV10": ["Aligned by the mean electrostatic potential, HSE06's valence-band top lies 0.20 eV below r²SCAN+rVV10's, and its conduction-band bottom 0.18 eV above r²SCAN+rVV10's, whose gap is 1.12 eV with the supercell's settings. Unless it is said below, a deep level stays put while those edges move, so its depth changes by that edge's shift.", "With r²SCAN+rVV10, VASP also relaxed the states that are stable or nearly so in a larger supercell, of 114 atoms whose images lie 14.4 Å apart, and corrected them likewise. That changed their energies by +0.03 eV at 0 and +0.03 eV at −1. In that cell they and the perfect crystal were last relaxed with four k-points in place of one, which by itself changed their energies by up to 0.01 eV. The results include those changes, while the structures and the relaxation that follows a capture are the first cell's. Any other charge takes the change of the nearest one that was repeated. Counting from the valence-band top, the first cell alone gave (0/−1) at 0.28 eV.", "At a charge of −1, it has 3 W at 2.82 Å and 6 Se at 3.33 Å, where Se had 3 W at 2.53 Å and 6 Se at 3.30 Å, and lies 0.3 Å off the site. At a charge of 0, with one unpaired electron and 60% of the atoms' spin on two W and one Bi, it has 3 W at 2.83 to 2.87 Å and 9 Se at 3.32 to 3.46 Å, where Se had 3 W at 2.53 Å and 6 Se at 3.30 Å, and lies 0.4 Å off the site.", "At a charge of 0 the defect can capture an electron from the conduction-band bottom, which frees 1.22 eV. The atoms then move, by 1.7 amu^½ Å in mass-weighted distance, and give 0.09 eV to phonons, so the emission peaks at 1.14 eV. By the forces that set off that motion, the phonons' mean energy is 18 meV, and so the Huang–Rhys factor is 4.7. That makes the band 0.09 eV wide at half its height in the cold, and 0.16 eV at 300 K. The two states' parabolas cross 3.7 eV up, which is the classical barrier to capture without light. Any error in HSE06's gap passes into these energies. Stiff modes rule the phonons' mean energy, so the Huang–Rhys factor is a lower bound. In our tests of an earlier version of this method in GaN, emission peaks were 0.15 to 0.9 eV too low, or 4 to 26% of its gap.", "These further numbers aren't settled. At a charge of 0 the search for a trapped hole found one that is bound by 0.13 eV, but only 20% of it lies on its leading atom. The distortion that traps the hole costs 0.10 eV, so that its light would peak at 1.28 eV.", "These numbers aren't settled, and are only for information. With the Fermi level at the valence-band top, the formation energy came out at 2.31 eV at a charge of +1.", "The chemical potentials rest on energies at 0 K in r²SCAN+rVV10, by our DFT code, of the elements, the host and any competing phases, each relaxed within its symmetry and searched for lower magnetic states in small cells. Those phases were picked from lists of known and predicted crystals by earlier calculations and learned potentials' estimates, so one may have been missed. Unmeasured cells that seem to be only the host with a little of the guest weren't counted."], "on HSE06": ["Our DFT code then relaxed the perfect cell and three of the defect's structures in HSE06, on the same lattice but without dispersion forces. The perfect cell's atoms moved by up to 0.01 Å, which gained 0.03 eV, and the defect's structures were given the same moves beforehand. The valence-band top and the gap of 1.51 eV are HSE06's by our DFT code for the crystal's own cell, whose atoms were relaxed likewise, but on a k-mesh and with its symmetry kept. That widened the gap by 0.01 eV.", "At each structure's end our DFT code searched for a lower electronic state, with the net spin free. The atoms were held in that search, so it can miss a state that is lower only once they have moved. For the states that count it found none more than 0.03 eV lower.", "With r²SCAN+rVV10, VASP also relaxed the states that are stable or nearly so in a larger supercell, of 114 atoms whose images lie 14.4 Å apart, and corrected them likewise. That changed their energies by +0.03 eV at 0 and +0.03 eV at −1. In that cell they and the perfect crystal were last relaxed with four k-points in place of one, which by itself changed their energies by up to 0.01 eV. HSE06 wasn't run in that cell, and its energies at those charges are given the same changes. Any other charge takes the change of the nearest one that was repeated.", "As the Fermi level rises through the gap, the defect's charge goes from 0 to −1. (0/−1) lies 0.18 eV above the valence-band top and 1.33 eV below the conduction-band bottom. No positive state was found to be stable in the gap (though the crossing (+1/0) lies only 0.25 eV inside the valence band).", "Counting from the valence-band top, the study from r²SCAN+rVV10's energies, in HSE06's gap of 1.50 eV on r²SCAN's structure, has (0/−1) at 0.28 eV.", "At a charge of −1, it has 3 W at 2.81 Å and 6 Se at 3.33 Å, where Se had 3 W at 2.52 Å and 6 Se at 3.30 Å, and lies 0.3 Å off the site. At a charge of 0, with one unpaired electron and 57% of the atoms' spin on two W and one Bi, it has 3 W at 2.83 to 2.86 Å and 6 Se at 3.31 to 3.34 Å, where Se had 3 W at 2.52 Å and 6 Se at 3.30 Å, and lies 0.4 Å off the site.", "The defect's own relaxation in HSE06 gained 0.01 eV at +1, 0.00 eV at 0 and 0.00 eV at −1.", "At a charge of 0 the defect can capture an electron from the conduction-band bottom, which frees 1.33 eV. The atoms then move, by 1.7 amu^½ Å in mass-weighted distance, and give 0.09 eV to phonons, so the emission peaks at 1.24 eV. By the forces that set off that motion, the phonons' mean energy is 19 meV, and so the Huang–Rhys factor is 5.0. That makes the band 0.10 eV wide at half its height in the cold, and 0.17 eV at 300 K. The two states' parabolas cross 4.1 eV up, which is the classical barrier to capture without light. Any error in HSE06's gap passes into these energies. Stiff modes rule the phonons' mean energy, so the Huang–Rhys factor is a lower bound. This hybrid's light, as it's calculated here, wasn't checked against measurement."], "on DD-RSH-CAM": ["Our DFT code then relaxed the perfect cell and three of the defect's structures in DD-RSH-CAM, on the same lattice but without dispersion forces. The perfect cell's atoms moved by up to 0.01 Å, which gained 0.02 eV, and the defect's structures were given the same moves beforehand. The valence-band top and the gap of 1.51 eV are DD-RSH-CAM's by our DFT code for the crystal's own cell, whose atoms were relaxed likewise, but on a k-mesh and with its symmetry kept. That widened the gap by 0.01 eV. DD-RSH-CAM's share of exact exchange falls from 100% at short range to 8% at long range, which is the inverse of the crystal's electronic permittivity, and is half way between at 0.4 Å. Where a band edge is made of d levels whose shell isn't full, DD-RSH-CAM's gap can be far too wide: by 1 to 3 eV in the monoxides from MnO to NiO (Liu et al., 2020, J. Phys.: Condens. Matter 32, 015502). In our tests it is 0.7 eV too wide in TiO₂, whose shell is empty, and in LiCoO₂, whose cobalt has no moment, it is 6.5 eV where HSE06 gives 4.2.", "At each structure's end our DFT code searched for a lower electronic state, with the net spin free. The atoms were held in that search, so it can miss a state that is lower only once they have moved. For the states that count it found none more than 0.03 eV lower.", "With r²SCAN+rVV10, VASP also relaxed the states that are stable or nearly so in a larger supercell, of 114 atoms whose images lie 14.4 Å apart, and corrected them likewise. That changed their energies by +0.03 eV at 0 and +0.03 eV at −1. In that cell they and the perfect crystal were last relaxed with four k-points in place of one, which by itself changed their energies by up to 0.01 eV. DD-RSH-CAM wasn't run in that cell, and its energies at those charges are given the same changes. Any other charge takes the change of the nearest one that was repeated.", "As the Fermi level rises through the gap, the defect's charge goes from 0 to −1. (0/−1) lies 0.23 eV above the valence-band top and 1.28 eV below the conduction-band bottom. No positive state was found to be stable in the gap (though the crossing (+1/0) lies only 0.18 eV inside the valence band).", "Counting from the valence-band top, the study from r²SCAN+rVV10's energies, in HSE06's gap of 1.5 eV, has (0/−1) at 0.28 eV. That puts (0/−1) 1.22 eV below HSE06's conduction-band bottom.", "At a charge of −1, it has 3 W at 2.81 Å and 6 Se at 3.33 Å, where Se had 3 W at 2.52 Å and 6 Se at 3.30 Å, and lies 0.3 Å off the site. At a charge of 0, with one unpaired electron and 57% of the atoms' spin on two W and one Bi, it has 3 W at 2.83 to 2.87 Å and 7 Se at 3.31 to 3.45 Å, where Se had 3 W at 2.52 Å and 6 Se at 3.30 Å, and lies 0.4 Å off the site.", "The defect's own relaxation in DD-RSH-CAM gained 0.01 eV at +1, 0.00 eV at 0 and 0.00 eV at −1.", "At a charge of 0 the defect can capture an electron from the conduction-band bottom, which frees 1.28 eV. The atoms then move, by 1.8 amu^½ Å in mass-weighted distance, and give 0.10 eV to phonons, so the emission peaks at 1.18 eV. By the forces that set off that motion, the phonons' mean energy is 19 meV, and so the Huang–Rhys factor is 5.0. That makes the band 0.10 eV wide at half its height in the cold, and 0.17 eV at 300 K. The two states' parabolas cross 3.6 eV up, which is the classical barrier to capture without light. Any error in DD-RSH-CAM's gap passes into these energies. Stiff modes rule the phonons' mean energy, so the Huang–Rhys factor is a lower bound. This hybrid's light, as it's calculated here, wasn't checked against measurement."]}, "run_times": ["HSE06 single point, with a search for lower states, in our DFT code, 2 runs (54 atoms): 229 to 301 s each on 8 vCPUs (AMD EPYC, Intel Xeon).", "HSE06 relaxation, with a search for lower states, in our DFT code, 4 runs (54 atoms): 198 to 1,886 s each on 8 vCPUs (AMD EPYC, Intel Xeon).", "HSE06 band edges of the host in our DFT code (6 atoms): 7 s on 16 vCPUs (AMD EPYC).", "HSE06 relaxation of the host's own cell in our DFT code (6 atoms): 26 s on 8 vCPUs (Intel Xeon).", "HSE06 band edges of the host in our DFT code (6 atoms): 41 s on 8 vCPUs (Intel Xeon).", "DD-RSH-CAM single point, with a search for lower states, in our DFT code, 2 runs (54 atoms): 307 to 548 s each on 8 vCPUs (AMD EPYC, Intel Xeon).", "DD-RSH-CAM relaxation, with a search for lower states, in our DFT code, 4 runs (54 atoms): 205 to 2,629 s each on 8 vCPUs (AMD EPYC, Intel Xeon).", "DD-RSH-CAM band edges of the host in our DFT code (6 atoms): 7 s on 16 vCPUs (AMD EPYC).", "DD-RSH-CAM relaxation of the host's own cell in our DFT code (6 atoms): 17 s on 8 vCPUs (Intel Xeon).", "DD-RSH-CAM band edges of the host in our DFT code (6 atoms): 17 s on 8 vCPUs (AMD EPYC).", "HSE06 single point of a reference in our DFT code, 2 runs (2 to 3 atoms): 25 to 69 s each on 8 vCPUs (Intel Xeon).", "r²SCAN+rVV10 single point, with a search for lower states, in our DFT code, 3 runs (54 atoms): 90 to 195 s each on 8 vCPUs (AMD EPYC, Intel Xeon).", "r²SCAN+rVV10 single point of a reference in our DFT code, 2 runs (2 to 3 atoms): 3 to 14 s each on 8 vCPUs (AMD EPYC, Intel Xeon).", "G₀W₀ of the host in our DFT code (6 atoms): 12 s on 16 vCPUs (AMD EPYC).", "G₀W₀ of a doped supercell in our DFT code (54 atoms): 58 s on 16 vCPUs (AMD EPYC)."]}